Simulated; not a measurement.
{"material": "amorphous In₇₃Si₂₇ oxide", "nominal_atomic_percent": {"In": 27.7, "O": 62.05, "Si": 10.25}, "how_its_cells_were_made": "The learned potential PET-MAD-S 1.6 cooled 6 melts of about 101 atoms (starting temperature 3400 to 4100 K) at 76 to 91 K/ps, with its pressure corrected to DFT's, to 45% of their starting temperature, and then to 300 K in a few ps. VASP, in r²SCAN+rVV10 without spin, then relaxed each glass's atoms and volume at 0 K. Springs kept the hot anions from pairing. So fast a quench leaves more disorder than a real glass has, and the composition may really crystallise or unmix.", "cell": "Number 4 of 6. One cell's values scatter about the glass's.", "atoms_in_the_cell": {"In": 28, "O": 62, "Si": 10}, "structure": {"method": "A learned potential's quench, last relaxed in r²SCAN+rVV10 by our DFT code.", "cubic_cell_side_angstrom": 10.807, "positions_angstrom": {"In": [[9.2, 4.68, 1.31], [0.75, 1.58, 1.45], [8.6, 7.42, 3.0], [7.08, 0.72, 10.06], [7.2, 3.49, 5.36], [3.54, 3.38, 6.25], [8.11, 3.52, 8.74], [6.58, 10.38, 2.65], [0.53, 8.86, 5.02], [3.65, 8.31, 6.14], [8.65, 9.17, 7.8], [9.38, 5.79, 6.52], [3.33, 5.83, 8.27], [4.5, 8.76, 9.91], [10.31, 0.48, 9.52], [6.06, 5.88, 0.45], [0.3, 9.01, 1.42], [2.44, 0.87, 8.97], [1.06, 3.82, 9.27], [4.58, 3.21, 9.9], [5.41, 3.14, 2.74], [10.11, 6.41, 9.68], [5.6, 0.94, 7.46], [10.66, 2.67, 6.51], [2.4, 5.84, 0.75], [3.55, 8.23, 2.56], [6.63, 6.5, 8.15], [8.33, 0.19, 5.34]], "O": [[9.46, 7.77, 0.35], [7.6, 5.97, 1.87], [7.36, 1.11, 1.28], [4.08, 6.23, 3.11], [0.29, 5.08, 0.09], [1.71, 8.69, 6.95], [3.7, 1.35, 10.67], [10.14, 5.74, 2.87], [2.27, 0.13, 1.76], [10.08, 4.29, 5.13], [5.49, 2.63, 6.18], [2.06, 4.41, 7.47], [1.59, 4.92, 4.02], [1.45, 2.31, 3.3], [2.47, 9.58, 9.33], [9.61, 9.48, 6.03], [8.31, 5.02, 10.2], [4.25, 7.03, 0.39], [5.36, 5.23, 9.11], [10.24, 8.62, 3.2], [10.45, 10.78, 0.73], [7.4, 9.0, 4.29], [8.28, 9.75, 9.88], [5.47, 10.46, 9.21], [10.68, 9.27, 8.86], [6.18, 0.68, 4.51], [4.6, 10.2, 6.22], [7.54, 4.8, 7.08], [4.36, 7.61, 8.03], [4.83, 9.56, 3.59], [6.32, 2.41, 9.04], [3.98, 5.5, 5.9], [8.94, 7.05, 8.13], [0.71, 0.12, 4.55], [4.42, 9.73, 1.0], [0.08, 6.7, 5.31], [1.76, 2.32, 5.74], [7.45, 8.86, 1.53], [8.7, 0.54, 3.32], [1.38, 7.09, 9.08], [7.48, 2.93, 3.18], [5.45, 7.29, 5.03], [8.7, 2.19, 6.02], [7.53, 0.09, 7.31], [5.96, 4.75, 4.2], [4.83, 1.18, 2.2], [10.13, 4.18, 8.03], [2.93, 4.59, 9.95], [3.76, 2.12, 8.07], [8.82, 1.82, 9.65], [3.38, 0.81, 4.48], [5.46, 3.94, 0.86], [2.37, 3.97, 1.64], [9.65, 2.64, 1.77], [0.59, 1.16, 7.86], [3.7, 3.46, 3.96], [1.05, 2.01, 10.26], [8.05, 6.63, 4.98], [6.85, 7.6, 10.08], [1.84, 7.71, 1.44], [6.94, 8.14, 6.89], [2.52, 8.39, 4.42]], "Si": [[1.83, 1.22, 4.54], [4.79, 5.83, 4.51], [6.98, 7.82, 5.3], [3.78, 0.43, 1.22], [4.72, 10.76, 4.68], [0.09, 5.44, 4.27], [8.0, 8.49, 0.07], [1.35, 8.65, 8.53], [8.37, 1.81, 2.39], [2.32, 3.75, 3.21]]}}, "density": {"method": "The volume that VASP's r²SCAN+rVV10 gave after the learned potential's quench.", "known_error": "It was 4% from the measured density (root mean square) in 45 oxide glasses and dense films.", "g_per_cm3": 5.9}, "thermal_conductivity": {"method": "Calculated by the harmonic theory of Allen and Feldman, in r²SCAN+rVV10 without spin, by our plane-wave PAW DFT code. That relaxed the cell's atoms again at its volume, to 0.003 eV/Å, and found its force constants by perturbation theory, at 500 eV and Γ. They were interpolated to 4×4×4 wavevectors, with the long-ranged forces of the Born charges. A mode's diffusivity sums its couplings to the others by the heat flux, and we gave that sum's delta function a Gaussian's standard deviation of 1.1 meV, which is four spacings of the lower half of the modes. The modes have Bose–Einstein statistics, and the structure is frozen at every temperature. Anharmonicity, the long free paths of sound waves, any electrons' heat and a film's interfaces are left out.", "known_error": "It usually reads low, and it failed its check on films. For about 55 bulk oxide glasses at room temperature, it gave a median 0.8 of the measured value, and 0.65 to 1.1 for eight in ten. About a quarter of those were measured as diffusivities, which we multiplied by our own heat capacities. For 19 oxide and nitride films the median was 0.8 too, but that range was 0.5 to 1.6, and it predicted the changes between one laboratory's films no better than assuming none. In–Zn and In–Ga–Zn oxides read 0.45 to 0.75, and no oxide of Hf or Zr could be checked. Other temperatures are nearly unchecked, and the cold values can be much lower still, as Si₃N₄'s was at 100 K.", "at_300_k_w_per_m_k": 0.718, "along_x_y_and_z_at_300_k_w_per_m_k": [0.714, 0.723, 0.717], "by_temperature_w_per_m_k": {"100 K": 0.425, "150 K": 0.547, "200 K": 0.626, "250 K": 0.68, "300 K": 0.718, "400 K": 0.765, "500 K": 0.792, "600 K": 0.808}}, "dielectric_response": {"method": "Perturbation theory in r²SCAN+rVV10 by our DFT code, on a shifted 2×2×2 mesh, with the ions' part from the harmonic modes at Γ. One soft mode can dominate that part in a cell.", "known_error": "These weren't themselves checked against measurements. In 356 oxide cells both constants were a median 2% above those of a method in VASP, whose static constant erred by about 25% against measured oxides. That one was 1.6 to 1.8 times too high for five of nine films with much La or Zr, and only 0.4 to 0.6 of the four highest measured constants, those of Nb₂O₅, SrTa₂O₆, LaLuO₃ and a bismuth borate.", "electronic_dielectric_constant": 3.89, "static_dielectric_constant": 15.1, "mean_born_charges_e": {"In": 3.29, "O": -2.02, "Si": 3.3}}, "run_times": ["r²SCAN+rVV10 relaxation, perturbation theory with a field and Allen–Feldman sums in our DFT code (100 atoms): 613 s on 16 vCPUs (AMD EPYC)."]}